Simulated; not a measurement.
{"subject": "Diffusion of one Pb adatom on monolayer WS₂", "series": ["Adatoms on monolayer WS₂, in which the adatom changes", "Pb adatoms on free-standing monolayers, in which the monolayer changes"], "substrate": "The cell has W₁₆S₃₂ and one adatom, in 12.68 × 12.68 Å at 60°, and is 18.6 Å high. The sheet is free-standing, with no atom held, and its unstrained r²SCAN+rVV10 lattice constant is 3.170 Å. The clean slab was relaxed in each semilocal method, also from one random shake, which found nothing lower by over 0.02 eV.", "method": {"r²SCAN+rVV10": "Plane-wave PAW in the DFT code, with a cutoff of 450 eV (the middle of a smooth one), 2 × 2 k-points centred on Γ, Gaussian smearing of 0.01 eV extrapolated to zero, and a dipole correction. Spin is collinear, with a free moment. Each site and saddle is converged to 0.03 eV/Å on DFT's own forces, and each saddle's DFT curvature along its path is negative or nearly zero, unless a doubt says otherwise. Forces had an SCF tolerance of 1e-6 eV an atom, which is looser than the default. Each energy had the default, and the program's search for lower electronic states.", "rev-vdW-DF2": "Converged in the same way at its own lattice constant (+0.1%), with a cutoff of 420 eV. Its points began at r²SCAN+rVV10's, and it had no search of its own for other sites or paths.", "PBEsol": "Converged in the same way at its own lattice constant (-0.8%), with a cutoff of 420 eV. r²SCAN+rVV10's points didn't give its barriers, so it had a search of its own, from those paths.", "HSE06+D3(BJ)": "Single points on r²SCAN+rVV10's structures, at 420 eV, with the search for lower electronic states. D3 has its published weights, under which its coefficients can jump along a path, so the barriers are HSE06's without it. Only each route's highest saddle was repeated.", "search": "The learned potential PET-MAD-S v1.6.0, corrected to this case's 22 r²SCAN+rVV10 points, proposed the structures. From 6 unlike places it found 1 site and traced 1 path between sites. Exchange with the surface's atoms isn't covered. Every energy here is DFT's, but which sites a saddle joins, and the stability of each point in other directions, rest on that corrected potential.", "left_out": "The energies have no zero-point or thermal part, and no spin–orbit coupling. The cell is neutral, and the surface has no defects but those named."}, "known_errors": ["Against 87 measured barriers on flat faces, mostly of metals, r²SCAN+rVV10's median error is 26% (0.08 eV), more often too high than too low, which misses our mark of 20%. Between cases that share an adatom or a substrate and differ by over 0.1 eV, it has the right order in 169 of 186 pairs, with a mean error of 47% of the mean difference. The measurements have errors too, and those of different laboratories sometimes differ severalfold. Only 9 of them aren't on metals (Ge(001), Si(001), TiO2(110), graphene), and there the median error is 31% (0.09 eV), or 26% in PBEsol.", "Against 26 measured adsorption energies of metal atoms, nearly all on metals, r²SCAN+rVV10's median error is 26% (0.53 eV; always guessing the measured median gives 15%), and it binds too strongly in 21. That misses our mark of 10%.", "A harder search from other starts, begun on another potential, was made for 10 random cases of this sort. It changed 1 of 8 barriers by over 0.03 eV (+0.03 eV), and 1 more had a value in only one of the searches. Rearranged structures are only met by chance, and it met one over 0.1 eV below the usual search's lowest in none of those cases. In one its lowest site was 0.4 eV (15%) higher.", "In 5 random cases on sheets, a wider cell changed barriers by a mean of 0.01 eV (2% of their mean size) and at most 0.02 eV, and adsorption energies by a mean of 0.03 eV (1% of their mean size) and at most 0.08 eV. In 1 case the larger cell gave no barrier."], "meanings": "An adsorption energy is from the clean slab and the free atom, and is negative where the atom binds. A barrier for hopping is the highest saddle on the lowest route that was found from the adatom's lowest site to a copy of it, less that site's energy. A structure counts as rearranged, and not as a site, if an atom of the slab has left its place, or if the adatom lies over 2 Å below where it would touch the slab from above (by covalent radii).", "energies_eV": {"barrier for hopping, in the easiest direction": {"r²SCAN+rVV10": 0.266, "rev-vdW-DF2": 0.227, "PBEsol": 0.2, "HSE06": 0.28}, "adsorption energy": {"r²SCAN+rVV10": -0.947, "rev-vdW-DF2": -0.993, "PBEsol": -0.954, "HSE06+D3(BJ)": -1.165}}, "agreement_between_methods": ["The barrier for hopping spans 0.080 eV among these 4 methods, or 33% of their mean size.", "The adsorption energy spans 0.218 eV among these 4 methods, or 21% of their mean size.", "They agree on the sign of each energy that more than one of them gives."], "rates_per_second": {"about": "At 25, 100, 250 and 400 °C, for crossing one copy of that saddle from the site that its barrier counts from, by transition-state theory with no tunnelling or recrossing. Every method takes r²SCAN+rVV10's prefactors, which treat the adatom alone, on a held slab, as a quantum harmonic oscillator. The prefactors haven't been checked against measurements, and an error of 0.1 eV in a barrier changes a rate 49-fold at 25 °C and 5.6-fold at 400 °C.", "hopping, in the easiest direction": {"prefactor": "5.4e11, 5.4e11, 5.4e11, 5.4e11 (from vibrations of 0.4, 0.4 and 2.2 THz at the site, and 0.4 and 1.4 THz across the saddle)", "r²SCAN+rVV10": "1.7e7, 1.4e8, 1.5e9, 5.5e9", "rev-vdW-DF2": "7.9e7, 4.7e8, 3.5e9, 1.1e10", "PBEsol": "2.3e8, 1.1e9, 6.4e9, 1.7e10", "HSE06": "1.0e7, 9.0e7, 1.1e9, 4.4e9", "fastest_over_slowest": "23, 12, 5.9, 4"}}, "routes_in_r²SCAN+rVV10": {"barrier for hopping, in the easiest direction": "Routes of this height span the whole plane. On the corrected potential one of them has 1 move, of 3.2 Å, and advances by (-3.2, 0.0) Å."}, "sites_and_saddles_in_r²SCAN+rVV10": {"lowest site": {"place": "the site above S", "nearest_neighbours_A": "1 S at 2.68", "height_over_the_clean_slab's_outermost_atom_A": 2.67, "most_displaced_atom_of_the_slab": "W, by 0.02 Å", "adatom's_Bader_charge_e": 0.25, "adatom's_Hirshfeld_moment_muB": 1.44, "cell's_moment_muB": 2.0, "highest_filled_and_lowest_empty_level_at_the_sampled_k_points_from_the_vacuum_eV": {"r²SCAN+rVV10": [-4.34, -3.51], "HSE06+D3(BJ)": [-4.4, -3.29]}, "atoms_around_the_adatom_A": "Pb 0.00 0.00 0.00; S -0.01 0.01 -2.68; S 1.58 -2.73 -2.66; S -1.59 -2.73 -2.66; S 3.16 0.01 -2.66; S -3.17 0.01 -2.66; S 1.58 2.75 -2.66; S -1.59 2.75 -2.66"}, "saddle of the hop": {"energy_over_the_lowest_site_eV": 0.266, "place": "0.6 Å from a hexagon's centre", "nearest_neighbours_A": "1 S at 3.08, 1 S at 3.09, 1 S at 3.55, 1 S at 4.07", "height_over_the_clean_slab's_outermost_atom_A": 2.64, "most_displaced_atom_of_the_slab": "W, by 0.03 Å", "adatom's_Bader_charge_e": 0.27, "adatom's_Hirshfeld_moment_muB": 1.45, "cell's_moment_muB": 2.0, "highest_filled_and_lowest_empty_level_at_the_sampled_k_points_from_the_vacuum_eV": {"r²SCAN+rVV10": [-4.01, -3.76], "HSE06+D3(BJ)": [-4.04, -3.56]}, "adatom's_rough_share_of_the_motion_along_the_path": 0.92, "atoms_around_the_adatom_A": "Pb 0.00 0.00 0.00; S 1.56 -0.35 -2.64; S -1.57 -0.35 -2.64; S 0.00 2.38 -2.63; S 0.00 -3.10 -2.64; W 0.00 -1.28 -4.22"}}, "in_the_other_searches": {"PBEsol": {"lowest site": {"place": "the site above S", "nearest_neighbours_A": "1 S at 2.64", "size_of_the_adatom's_moment_muB": 1.36}, "saddle of the easiest hop": {"place": "0.8 Å from a hexagon's centre", "nearest_neighbours_A": "2 S at 2.84, 1 S at 3.55, 1 S at 3.68", "size_of_the_adatom's_moment_muB": 1.08}}}, "clean_surface": {"band_edges_on_a_Γ_centred_3x3_mesh_from_the_vacuum_eV": {"r²SCAN+rVV10": [-5.95, -3.98], "HSE06+D3(BJ)": [-6.12, -3.79]}, "the_same_at_the_k_points_of_the_adatom's_runs,_which_can_miss_the_edges": {"r²SCAN+rVV10": [-5.98, -3.7], "HSE06+D3(BJ)": [-6.19, -3.47]}}, "free_atom": {"moment_muB": {"r²SCAN+rVV10": 2.0, "rev-vdW-DF2": 2.0, "PBEsol": 2.0, "HSE06+D3(BJ)": 2.0}, "has_fractional_occupations_in": ["rev-vdW-DF2", "PBEsol"]}, "run_times": ["r²SCAN+rVV10 scan of a sheet's lattice constant in the DFT code (3 atoms): 13 s on 8 vCPUs (AMD EPYC).", "r²SCAN+rVV10 relaxation of a clean slab (48 atoms): 66 s on 16 vCPUs (AMD EPYC).", "search for sites and paths on the learned potential PET-MAD-S v1.6.0 (49 atoms): 49 s on 8 vCPUs (Intel Xeon).", "r²SCAN+rVV10 single points that steer the search in the DFT code, 6 runs (49 atoms): 15 to 33 s each on one H100.", "search for sites and paths on the learned potential PET-MAD-S v1.6.0, corrected to the DFT points so far, 7 runs (49 atoms): 59 to 272 s each on 8 vCPUs (AMD EPYC, Intel Xeon).", "r²SCAN+rVV10 points that settle a minimum, and its search for lower states, in the DFT code (49 atoms): 32 s on one H100.", "r²SCAN+rVV10 points that settle a saddle, and its search for lower states, in the DFT code (49 atoms): 62 s on one H100.", "r²SCAN+rVV10 single point of a clean slab, with the search for lower states, in the DFT code (48 atoms): 67 s on 16 vCPUs (AMD EPYC).", "r²SCAN+rVV10 states of a free atom in the DFT code (1 atoms): 122 s on 8 vCPUs (AMD EPYC).", "r²SCAN+rVV10 single point of a clean slab, for its band edges, in the DFT code (48 atoms): 16 s on 32 vCPUs (Intel Xeon).", "r²SCAN+rVV10 single points for the adatom's vibrations in the DFT code, 2 runs (49 atoms): 19 to 21 s each on one H100.", "rev-vdW-DF2 scan of a sheet's lattice constant in the DFT code (3 atoms): 23 s on 8 vCPUs (AMD EPYC).", "rev-vdW-DF2 relaxation of a clean slab, 2 runs (48 atoms): 11 to 73 s each on 16 vCPUs (AMD EPYC, Intel Xeon 6975P-C).", "rev-vdW-DF2 single point of a clean slab, with the search for lower states, in the DFT code (48 atoms): 62 s on 16 vCPUs (Intel Xeon).", "rev-vdW-DF2 states of a free atom in the DFT code (1 atoms): 44 s on 8 vCPUs (AMD EPYC).", "rev-vdW-DF2 points that settle a minimum, and its search for lower states, in the DFT code (49 atoms): 41 s on one H100.", "rev-vdW-DF2 points that settle a saddle, and its search for lower states, in the DFT code (49 atoms): 122 s on one H100.", "PBEsol scan of a sheet's lattice constant in the DFT code (3 atoms): 12 s on 8 vCPUs (AMD EPYC).", "PBEsol relaxation of a clean slab, 2 runs (48 atoms): 9 to 92 s each on 16 vCPUs (AMD EPYC, Intel Xeon).", "PBEsol single point of a clean slab, with the search for lower states, in the DFT code (48 atoms): 34 s on 16 vCPUs (AMD EPYC).", "PBEsol states of a free atom in the DFT code (1 atoms): 67 s on 8 vCPUs (AMD EPYC).", "PBEsol points that settle a minimum, and its search for lower states, in the DFT code, 3 runs (49 atoms): 33 to 92 s each on one H100.", "PBEsol points that settle a saddle, and its search for lower states, in the DFT code, 3 runs (49 atoms): 42 to 235 s each on one H100.", "PBEsol single points that steer the search in the DFT code (49 atoms): 15 s on one H100.", "HSE06+D3(BJ) single point of a clean slab, with the search for lower states, in the DFT code (48 atoms): 701 s on 32 vCPUs (AMD EPYC 9755).", "HSE06+D3(BJ) states of a free atom in the DFT code (1 atoms): 391 s on 8 vCPUs (Intel Xeon).", "HSE06+D3(BJ) single point of a clean slab, for its band edges, in the DFT code (48 atoms): 32 s on 32 vCPUs (Intel Xeon).", "HSE06+D3(BJ) single points, with the search for lower states, in the DFT code (49 atoms): 78 s on one H100."]}